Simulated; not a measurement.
{"formula": "La3OsCl3", "space_group": "P2_1/m", "property": "band gap", "method": {"name": "HSE06, without phonons or spin–orbit coupling, but for the values that name the coupling", "program": "dft", "known_error": "In our tests on 13 compounds of Ru, Rh or Os without moments, to which it gave under 2.3 eV, HSE06's gap was always wider than the measured one, by 0.35 eV on average."}, "notes": ["HSE06's band edges were sought on its k-mesh, at points where the ground state's bands lie at or near their edges, and where its own levels pointed to a narrower gap. So a place that symmetry doesn't fix is usually taken from those bands, and is only rough.", "The change that spin–orbit coupling makes to the gap is from HSE06 made self-consistent with it.", "Coordinates of k are in the reciprocal axes of the conventional cell."], "caution": "Some of these results are doubtful; see the notes after them.", "structure": {"cell": {"a": 8.721, "b": 4.244, "c": 11.643, "beta": 97.25}, "sites": [["La", "2e", 0.1, 0.25, 0.3869], ["La", "2e", 0.1506, 0.25, 0.8593], ["La", "2e", 0.6467, 0.25, 0.3627], ["Os", "2e", 0.1337, 0.25, 0.6375], ["Cl", "2e", 0.0895, 0.25, 0.1193], ["Cl", "2e", 0.6204, 0.25, 0.6225], ["Cl", "2e", 0.6178, 0.25, 0.1082]], "relaxed_in": "r²SCAN+rVV10", "starting_structure": "a calculated one from the Alexandria database"}, "values": {"band_gap_eV": 0.11, "gap_type": "indirect", "valence_top_at": "near k = (0.48, 0.28, −0.02)", "conduction_bottom_at": "near k = (0.01, 0.23, −0.5)", "least_direct_gap_eV": 0.21, "least_direct_gap_at": "near k = (0.48, 0.28, −0.02)", "band_gap_with_spin_orbit_eV": 0.09, "least_direct_gap_with_spin_orbit_eV": 0.21}, "ground_state": {"method": "r²SCAN+rVV10", "program": "dft", "energy_above_hull_meV_per_atom": 0, "band_gap_eV": 0.0, "band_gap_with_spin_orbit_eV": 0.0, "magnetic_order": "none"}, "notes_on_the_results": {"notes": ["In so narrow a gap the coupling may have inverted the bands, which this calculation doesn't check.", "The remaining notes are on the crystal's structure and ground state.", "The ground state's bands, in r²SCAN+rVV10, touch or overlap only slightly, and that functional can close a real gap."]}, "run_times": {"this_property": ["HSE06 single point with band energies, 3 runs (14 atoms, 48 k-points): from 47 s (bands at 15 k-points) to 68 s (bands at 9 k-points) on 32 vCPUs (Intel Xeon), summing to 2.8 min.", "HSE06 single point with band energies, 12 runs (14 atoms): from 20 s (8 k-points, bands at 15 k-points) to 1.7 min (30 k-points, bands at 11 k-points) on 16 vCPUs, summing to 9.2 min.", "HSE06 single point (14 atoms, 48 k-points): 40 s on 32 vCPUs (Intel Xeon).", "HSE06 single point, 2 runs (14 atoms): 15 s (30 k-points) and 29 s (8 k-points) on 16 vCPUs.", "HSE06+SOC single point with band energies, 12 runs (14 atoms, 30 k-points): from 8.8 min (bands at 10 k-points) to 15 min (bands at 21 k-points) on 16 vCPUs (Intel Xeon), summing to 2.4 h.", "Together these used 43 vCPU-hours."]}}